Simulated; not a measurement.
{"formula": "NiSb2O6", "space_group": "P4_2/mnm", "property": "phonon spectrum", "method": {"name": "harmonic phonons by finite displacements in r²SCAN+U", "program": "The DFT code for the forces and phonopy 4.13 for the interpolation, with our own scripts for the force constants and sums", "known_error": "In our tests of r²SCAN on magnetic insulators, mostly with a U, the highest optical frequency at Γ, without any longitudinal shift, was typically 1% from the measured one and at worst 35% (17 crystals), and the entropy, which lacks the spins' part, up to 22% too low (4)."}, "notes": ["The force constants are from frozen waves at 8 distinct wavevectors, on a superlattice that is at least 9 Å across.", "Its magnetic state has less symmetry than its space group, as has any distortion that comes with it, which can split modes, and where it makes two kinds of one named point, the softer is listed.", "The LO–TO splitting is from Born charges and ε∞ found by perturbation theory with PBEsol+U, on the crystal as relaxed in PBEsol+U, with a U of 6.2 eV on Ni, so the longitudinal modes and the highest frequency are less sure than the rest.", "On a superlattice under 10 Å across the displacements may be off by 5% or more, since it has few of the long waves on which they rest.", "The sums over the modes are given whether or not the crystal survives to each temperature, and leave out anharmonicity, thermal expansion and the spins' part.", "An instability between the calculated wavevectors could be missed, as could a weak one to a uniform strain.", "The Debye temperature is that of a Debye spectrum with the same mean frequency, and can lie far from the usual one, which rests on the sound waves.", "The dispersion's lines are in the reciprocal axes of the conventional cell, and run from Γ up to the wave that doubles the primitive cell. A point with * is interpolated, which is least sure for the lowest branches, and can make a real mode imaginary. At ζ = 0 the longitudinal modes have their shift for that direction. On a superlattice under 10 Å across, a low mode with * can be off by half or more, as one was in our test of HfVGe. The moments make some equivalent directions unlike. Each line is only one of those, and its indices don't say which.", "The values leave out spin–orbit coupling.", "The remaining notes are on the crystal's structure and ground state.", "In our tests on oxides of divalent Mn or Ni, the gap in r²SCAN with a U was mostly too narrow, by up to 1.8 eV.", "r²SCAN+U can choose the wrong magnetic order, or give one to a crystal that really has none."], "structure": {"cell": {"a": 4.661, "c": 9.256}, "sites": [["Ni", "2a", 0, 0, 0], ["Sb", "4e", 0, 0, 0.3323], ["O", "4f", 0.3097, 0.3097, 0], ["O", "8j", 0.302, 0.302, 0.3284]], "relaxed_in": "r²SCAN+U (U = 2.4 eV on Ni)", "starting_structure": "a calculated one from the Materials Project"}, "values": {"has_imaginary_modes": false, "highest_frequency_cm-1": 797, "optical_frequencies_at_gamma_cm-1": [111, 111, 116, 158, 158, 178, 196, 227, 227, 231, 231, 246, 255, 266, 266, 272, 280, 280, 283, 283, 291, 312, 312, 315, 316, 378, 395, 471, 471, 476, 499, 499, 518, 530, 561, 561, 578, 578, 605, 613, 644, 644, 658, 658, 661, 662, 686, 716, 725, 780, 797], "frequencies_at_zone_boundary_cm-1": {"Z": [67, 67, 70, 70, 140, 140, 149, 149, 174, 174, 206, 206, 232, 232, 254, 254, 258, 258, 280, 280, 287, 287, 287, 287, 305, 305, 324, 324, 388, 388, 483, 483, 488, 488, 525, 525, 562, 562, 578, 578, 595, 595, 642, 642, 660, 660, 662, 662, 689, 689, 721, 721, 794, 794], "M": [102, 102, 125, 125, 137, 137, 148, 148, 186, 186, 218, 218, 239, 239, 249, 249, 272, 272, 277, 277, 290, 290, 293, 293, 293, 293, 340, 340, 381, 381, 477, 477, 493, 493, 510, 510, 516, 516, 568, 568, 578, 578, 590, 590, 643, 643, 659, 659, 724, 724, 763, 763, 777, 777], "A": [112, 112, 112, 112, 140, 140, 178, 178, 200, 200, 222, 222, 226, 226, 231, 231, 249, 249, 271, 271, 277, 277, 284, 284, 329, 329, 356, 356, 367, 367, 492, 492, 495, 495, 499, 499, 514, 514, 570, 570, 578, 578, 589, 589, 640, 640, 661, 661, 723, 723, 767, 767, 774, 774], "X": [121, 121, 154, 154, 165, 165, 172, 172, 174, 174, 187, 187, 211, 211, 242, 242, 253, 253, 267, 267, 298, 298, 302, 302, 314, 314, 341, 341, 376, 376, 461, 461, 493, 493, 507, 507, 518, 518, 543, 543, 580, 580, 628, 628, 659, 659, 672, 672, 720, 720, 759, 759, 786, 786], "R": [129, 129, 157, 157, 162, 162, 164, 164, 186, 186, 196, 196, 221, 221, 239, 239, 253, 253, 256, 256, 276, 276, 283, 283, 335, 335, 354, 354, 365, 365, 477, 477, 482, 482, 514, 514, 516, 516, 552, 552, 571, 571, 628, 628, 660, 660, 671, 671, 720, 720, 769, 769, 777, 777]}, "dispersion_cm-1": {"(ζ, 0, 0)": {"ζ = 0": [0, 0, 0, 111, 111, 116, 158, 158, 178, 196, 227, 227, 231, 231, 246, 255, 266, 272, 280, 280, 280, 283, 291, 292, 312, 315, 316, 366, 378, 395, 471, 471, 476, 499, 504, 518, 530, 561, 561, 578, 591, 605, 613, 644, 644, 658, 661, 662, 686, 716, 725, 767, 780, 797], "ζ = 1/4*": [67, 92, 110, 125, 131, 148, 150, 166, 166, 192, 207, 211, 213, 241, 250, 258, 258, 268, 268, 279, 283, 289, 300, 300, 307, 310, 321, 367, 368, 390, 461, 467, 494, 495, 499, 514, 520, 544, 552, 564, 577, 600, 609, 622, 656, 663, 670, 680, 713, 719, 725, 775, 776, 793], "ζ = 1/2": [121, 121, 154, 154, 165, 165, 172, 172, 174, 174, 187, 187, 211, 211, 242, 242, 253, 253, 267, 267, 298, 298, 302, 302, 314, 314, 341, 341, 376, 376, 461, 461, 493, 493, 507, 507, 518, 518, 543, 543, 580, 580, 628, 628, 659, 659, 672, 672, 720, 720, 759, 759, 786, 786]}, "(ζ, ζ, 0)": {"ζ = 0": [0, 0, 0, 111, 111, 116, 158, 158, 178, 196, 227, 227, 231, 231, 246, 255, 266, 272, 280, 280, 280, 283, 291, 292, 312, 315, 316, 366, 378, 395, 471, 471, 476, 499, 504, 518, 530, 561, 561, 578, 591, 605, 613, 644, 644, 658, 661, 662, 686, 716, 725, 767, 780, 797], "ζ = 1/4*": [67, 91, 121, 149, 150, 159, 164, 173, 180, 185, 189, 192, 220, 224, 251, 252, 269, 272, 277, 278, 280, 290, 291, 301, 305, 318, 319, 362, 365, 390, 457, 474, 489, 495, 505, 511, 512, 545, 550, 564, 572, 587, 607, 633, 642, 658, 659, 673, 715, 727, 741, 773, 776, 789], "ζ = 1/2": [102, 102, 125, 125, 137, 137, 148, 148, 186, 186, 218, 218, 239, 239, 249, 249, 272, 272, 277, 277, 290, 290, 293, 293, 293, 293, 340, 340, 381, 381, 477, 477, 493, 493, 510, 510, 516, 516, 568, 568, 578, 578, 590, 590, 643, 643, 659, 659, 724, 724, 763, 763, 777, 777]}, "(0, 0, ζ)": {"ζ = 0": [0, 0, 0, 111, 111, 116, 158, 158, 178, 196, 227, 227, 231, 231, 246, 255, 266, 266, 272, 280, 280, 283, 283, 291, 312, 312, 315, 316, 378, 395, 471, 471, 499, 499, 518, 530, 561, 561, 578, 578, 586, 605, 644, 644, 658, 658, 661, 662, 682, 686, 716, 725, 788, 797], "ζ = 1/4*": [35, 35, 73, 97, 97, 125, 166, 166, 178, 183, 214, 214, 220, 244, 244, 262, 263, 263, 267, 280, 280, 285, 285, 303, 307, 309, 309, 326, 381, 393, 476, 476, 495, 495, 520, 529, 562, 562, 578, 578, 589, 601, 643, 643, 659, 659, 661, 663, 685, 688, 718, 724, 790, 797], "ζ = 1/2": [67, 67, 70, 70, 140, 140, 149, 149, 174, 174, 206, 206, 232, 232, 254, 254, 258, 258, 280, 280, 287, 287, 287, 287, 305, 305, 324, 324, 388, 388, 483, 483, 488, 488, 525, 525, 562, 562, 578, 578, 595, 595, 642, 642, 660, 660, 662, 662, 689, 689, 721, 721, 794, 794]}}, "density_of_states": {"bin_width_cm-1": 40, "percent_of_modes": [0, 1, 3, 7, 9, 6, 12, 9, 5, 4, 0, 3, 9, 4, 6, 3, 7, 2, 4, 6]}, "mean_frequency_cm-1": 403, "mean_frequency_by_element_cm-1": {"Ni": 235, "Sb": 243, "O": 484}, "debye_temperature_of_the_mean_frequency_K": 773, "widest_gap_cm-1": 62, "branch_groups": [{"branches": 30, "range_cm-1": [0, 395], "kinetic_energy_percent": {"O": 44, "Sb": 36, "Ni": 19}}, {"branches": 24, "range_cm-1": [457, 797], "kinetic_energy_percent": {"O": 94}}], "zero_point_energy_meV_per_atom": 74.9, "vibrational_free_energy_meV_per_atom": {"50 K": 75, "100 K": 74, "200 K": 67, "298 K": 54, "600 K": -22, "1000 K": -177}, "vibrational_entropy_J_per_K_mol_atoms": {"50 K": 0.6, "100 K": 3.2, "200 K": 10.0, "298 K": 16.4, "600 K": 30.9, "1000 K": 42.9}, "isochoric_heat_capacity_J_per_K_mol_atoms": {"50 K": 1.7, "100 K": 6.3, "200 K": 13.7, "298 K": 18.0, "600 K": 22.7, "1000 K": 24.1}, "isochoric_specific_heat_at_298_K_J_per_g_K": 0.407, "mean_on_site_force_constant_N_per_m": {"Ni": 216, "Sb": 566, "O": 255}, "rms_displacement_along_one_axis_at_298_K_Å": {"Ni": 0.061, "Sb": 0.05, "O": 0.072}, "rms_displacement_along_one_axis_at_0_K_Å": {"Ni": 0.037, "Sb": 0.028, "O": 0.053}, "rms_displacement_by_axis_at_298_K_Å": {"Ni": {"c": 0.054, "perpendicular to c": 0.064}, "Sb": {"c": 0.046, "perpendicular to c": 0.052}, "O": {"c": 0.061, "perpendicular to c": 0.077}}}, "ground_state": {"method": "r²SCAN+U", "program": "dft", "energy_above_hull_meV_per_atom": 0, "magnetic_order": "antiferromagnetic"}, "notes_on_the_results": {"notes": ["The optical frequencies at Γ are without the shift of the longitudinal modes, which takes none above the highest.", "The zone's boundary is listed only where a wave doubles the cell. The softest mode there has 66% of its kinetic energy on Sb, 21% on O and 13% on Ni, and moves the atoms mostly perpendicular to c.", "The forces are those of its calculated antiferromagnetic order at 0 K."]}, "run_times": {"this_property": ["r²SCAN+U single point, 132 runs (spin-polarised): from 33 s (36 atoms, 64 k-points) to 3.0 min (72 atoms, 32 k-points) on 16 vCPUs (AMD EPYC), summing to 2.9 h.", "PBEsol+U single point (36 atoms, 24 k-points, spin-polarised): 25 s on 4 vCPUs (AMD EPYC).", "PBEsol+U single point (36 atoms, 90 k-points, spin-polarised): 25 s on 16 vCPUs (AMD EPYC).", "PBEsol+U relaxation (36 atoms, 24 k-points, spin-polarised, 6 steps): 23 s on 16 vCPUs (AMD EPYC).", "PBEsol+U single point with band energies, 2 runs (36 atoms, 90 k-points, spin-polarised): 29 s (bands at 4 k-points) and 70 s (bands at 52 k-points) on 16 vCPUs (AMD EPYC).", "PBEsol+U DFPT permittivity and Born charges with their ground state (36 atoms, 72 k-points, 360-point k-mesh for the field's response in a reduced basis, spin-polarised): 9.8 min on 32 vCPUs (AMD EPYC).", "phonopy, phonon spectrum and thermal properties from given force constants (18 atoms): 5 s on 4 vCPUs (AMD EPYC).", "phonopy, phonon density of states from given force constants (18 atoms): 3 s on 4 vCPUs (AMD EPYC).", "phonopy, phonon dispersion from given force constants (18 atoms): 3 s on 4 vCPUs (AMD EPYC).", "Together these used 53 vCPU-hours."]}}